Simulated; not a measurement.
{"formula": "BaSe3", "space_group": "P-42_1m", "property": "Seebeck coefficient against doping and temperature", "of": {"carriers": "electrons"}, "method": {"name": "Boltzmann equation at a constant relaxation time, on r²SCAN's bands with spin–orbit coupling and without rVV10", "program": "The DFT code and BoltzTraP2 26.3.1"}, "notes": ["BoltzTraP2 interpolated the bands from 122 k-points that symmetry leaves distinct, and misses further points near the edges by about 1 meV.", "Each mass is that of one parabolic band with as many electrons and the same conductivity or Seebeck coefficient.", "The values without an axis are for grains of all orientations side by side.", "While one sign of carrier conducts, the coefficient depends on how the relaxation time changes with energy, and not on its length. The second set of values has scattering in proportion to the density of states, which in doped crystals missed measurements by more, nearly always falling short, and sometimes had the wrong sign.", "Doping only moves the Fermi level in the static crystal's bands, which is crude at 10²¹ per cm³. Phonon drag and polarons are left out, and whether the crystal can be so doped or so heated isn't calculated.", "The remaining notes are on the crystal's structure and ground state.", "The gap in r²SCAN+rVV10 is typically 20 to 30% too narrow, by our tests."], "caution": "Some of these results are doubtful; see the notes after them.", "values": {"net_doping_per_cm3": [1e+18, 1e+19, 1e+20, 1e+21], "seebeck_coefficient_microvolt_per_K": {"300 K": [-479, -285, -123, -67], "600 K": [-608, -412, -232, -111], "900 K": [-683, -492, -302, -141]}, "seebeck_coefficient_with_scattering_by_density_of_states_microvolt_per_K": {"300 K": [-408, -216, -62, -25], "600 K": [-512, -315, -134, -51], "900 K": [-584, -388, -200, -80]}, "seebeck_coefficient_by_axis_microvolt_per_K": {"a": {"300 K": [-481, -287, -123, -61], "600 K": [-604, -408, -226, -101], "900 K": [-674, -482, -291, -130]}, "c": {"300 K": [-470, -277, -123, -85], "600 K": [-623, -427, -253, -137], "900 K": [-715, -523, -334, -171]}}, "conductivity_over_relaxation_time_1e18_per_ohm_m_s": {"300 K": [0.047, 0.46, 4.0, 27], "600 K": [0.037, 0.36, 3.4, 26], "900 K": [0.031, 0.3, 2.9, 25]}, "conductivity_over_relaxation_time_by_axis_1e18_per_ohm_m_s": {"a": {"300 K": [0.056, 0.55, 4.8, 31], "600 K": [0.043, 0.43, 4.0, 29], "900 K": [0.035, 0.35, 3.4, 27]}, "c": {"300 K": [0.03, 0.29, 2.3, 20], "600 K": [0.023, 0.23, 2.2, 21], "900 K": [0.022, 0.22, 2.1, 21]}}, "undoped_seebeck_coefficient_microvolt_per_K": {"900 K": -404}, "undoped_seebeck_coefficient_with_scattering_by_density_of_states_microvolt_per_K": {"900 K": -663}, "undoped_seebeck_coefficient_by_axis_microvolt_per_K": {"a": {"900 K": -369}, "c": {"900 K": -522}}, "undoped_conductivity_over_relaxation_time_1e18_per_ohm_m_s": {"900 K": 0.0038}, "undoped_conductivity_over_relaxation_time_by_axis_1e18_per_ohm_m_s": {"a": {"900 K": 0.0044}, "c": {"900 K": 0.0025}}, "undoped_carriers_of_each_sign_per_cm3": {"900 K": 9.1e+16}, "fermi_level_above_the_conduction_band_bottom_eV": {"300 K": [-0.08, -0.02, 0.07, 0.23], "600 K": [-0.23, -0.11, 0.03, 0.22], "900 K": [-0.41, -0.23, -0.04, 0.19]}, "conductivity_mass_in_electron_masses": {"300 K": [0.6, 0.61, 0.71, 1.0], "600 K": [0.77, 0.78, 0.84, 1.1], "900 K": [0.92, 0.92, 0.96, 1.1]}, "seebeck_mass_in_electron_masses": {"300 K": [0.89, 0.9, 1.0, 2.3], "600 K": [1.2, 1.2, 1.4, 2.0], "900 K": [1.5, 1.5, 1.6, 1.9]}, "highest_power_factor_over_relaxation_time_1e10_W_per_m_K2_s": {"300 K": 12, "600 K": 32, "900 K": 50}, "doping_at_that_power_factor_per_cm3": {"300 K": 1e+21, "600 K": 1e+21, "900 K": 9e+20}, "seebeck_coefficient_at_that_power_factor_microvolt_per_K": {"300 K": -68, "600 K": -112, "900 K": -146}, "with_a_coefficient_of_at_least_100_microvolt_per_K": {"highest_power_factor_over_relaxation_time_1e10_W_per_m_K2_s": {"300 K": 6.2}, "doping_at_that_power_factor_per_cm3": {"300 K": 2e+20}, "seebeck_coefficient_at_that_power_factor_microvolt_per_K": {"300 K": -101}}, "gap_of_these_bands_eV": 1.29}, "structure": {"cell": {"a": 7.297, "c": 4.233}, "sites": [["Ba", "2a", 0, 0, 0], ["Se", "2c", 0, 0.5, 0.1713], ["Se", "4e", 0.1917, 0.6917, 0.4848]], "relaxed_in": "r²SCAN+rVV10", "starting_structure": "a measured one from the Crystallography Open Database"}, "ground_state": {"method": "r²SCAN+rVV10", "program": "dft", "energy_above_hull_meV_per_atom": 0, "magnetic_order": "none"}, "notes_on_the_results": {"notes": ["The bands have a gap of 1.29 eV, against a gap of 1.35 eV without spin–orbit coupling.", "Within 0.3 eV of their bottom, the conduction bands have minima at a point near k = (0, 0, 0.14) (2 valleys), at Γ (one valley, 0.17 eV higher) and at M (one valley, 0.25 eV higher). Here k is in the reciprocal axes of the conventional cell. Valleys with a barrier of under 15 meV between them count as one.", "The undoped values hang on the gap, and the coefficient above all on the assumption that electrons and holes have the same relaxation time. At 900 K they hold only for a perfect crystal, since a real one's defects can outnumber so few carriers. At 300 and 600 K the gap is too wide for the sums to give them.", "The highest power factor is sought among the dopings of 10¹⁷ to 10²¹ per cm³ that give the coefficient the carriers' own sign, and leave the Fermi level within 0.5 eV of the gap. At 300 K its coefficient is under 100 μV/K in size, so the carriers' own conduction of heat would leave a poor thermoelectric.", "The remaining notes are on the crystal's structure and ground state.", "Learned potentials relaxed some other structures of this formula and put them higher, and DFT didn't calculate them, so one may still be lower."], "on_the_method": {"known_error": "In our only tests with gaps over 1 eV in r²SCAN, on three oxides and TiCoSb, whose gaps reach 2.2 eV, it fell short of all 14 measured coefficients, typically by a third."}}, "run_times": {"this_property": ["r²SCAN single point, 2 runs (8 atoms): 6 s (48 k-points) and 14 s (160 k-points) on 4 vCPUs (Intel Xeon 6975P-C).", "r²SCAN single point with band energies, 4 runs (8 atoms, 48 k-points): from 6 s (bands at 6 k-points) to 34 s (bands at 47 k-points) on 4 vCPUs, summing to 56 s.", "r²SCAN+SOC single point with band energies, 3 runs (8 atoms, 48 k-points): from 17 s (bands at 27 k-points) to 44 s (bands at 103 k-points) on 16 vCPUs (AMD EPYC), summing to 79 s.", "BoltzTraP2, band interpolation and Boltzmann transport (8 atoms, 20 bands, 122 irreducible k-points): 7 s on 4 vCPUs (AMD EPYC).", "BoltzTraP2, band interpolation and search for valleys (8 atoms, 20 bands, 122 irreducible k-points): 3 s on 4 vCPUs (AMD EPYC).", "Together these used 27 vCPU-minutes."]}}